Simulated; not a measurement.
{"material": "HfO2 with Ba on 3.12% of the cation sites and compensating vacancies on 1.56% of the O sites, as a (111) film at +3% biaxial strain", "series": ["Fluorite oxides with 1 Ba on cation sites and 1 anion vacancy, in a cell of 32 formula units, as a (111) film at +3% strain: the host changes", "HfO2 with 1 X on cation sites and 1 anion vacancy, in a cell of 32 formula units, as a (111) film at +3% strain: the element X changes", "HfO2 with 1 Ba on cation sites and 1 anion vacancy, in a cell of 32 formula units, as a (111) film: the strain changes"], "method": "Plane-wave PAW DFT in our DFT code, with static nuclei, in a neutral periodic cell of 32 formula units, Hf31BaO63. Structures were searched with the learned potential PET-MAD, which also proposed the steps, and relaxed on r²SCAN+rVV10's forces at the k-point (¼, ¼, ¼). Values in r²SCAN, PBEsol and LDA are each relaxed again in that functional, on its own lattice, and HSE06's are single points on the r²SCAN+rVV10 structures. Energies, gaps and charges are taken on four k-points that include Γ, after a search for lower electronic states, which also tries spin in the main method, and in the others if the gap is narrow. A gap is between the last filled and the first empty level there, a defect's included. The smooth cutoff is centred at 570 eV, or 510 eV in HSE06. The film is a bulk cell with no surfaces, whose plane is held at this strain from the same composition's stress-free polar phase (positive is tensile). It can stretch and shear out of that plane. The polar phase's long axis is a, its polar and spacer layers alternate along b, and its polar axis is c. Space groups are those of the pure oxides. The starting state was tested for a plateau by relaxing its atoms further, towards 0.001 eV/Å, and then its cell if they moved, and any fall of over 0.5 meV per formula unit was kept. The reversed states and any minimum on a route weren't tested so. The cations are in one fixed quasi-random arrangement. Coordinations are Hoppe's effective ones, with their weighted bond lengths. The dopants' and vacancies' sites aren't searched again in the reversed state, so it can differ in energy. Uniform reversal is a climbing elastic band on which the rows of anions along c are held in step, as is the ions' net shift along a and b. The atoms are otherwise free. A barrier is its top over the starting state. That top wasn't tested for a second unstable direction, so a lower way may lie beside it. The polarisation is half the charge that a reversal moves along c, by Berry phases. Those phases, and the images' and the reversed state's energies, are at (¼, ¼, ¼). The steepest slope is the field along c at which the band's own path would run downhill throughout. Nothing is relaxed in a field, so it only estimates the intrinsic coercive field. Real films switch by nuclei and moving walls, at lower fields. The free path holds no atoms, and its barrier depends on the cell's size. It was searched with PET-MAD, on which its way between the saddles rests. The other methods have only the saddle that is highest in the main one.", "known_errors": ["The checks against measurements give mean differences, for r²SCAN+rVV10 unless another method is named. Our marks were set beforehand. A value's is in brackets, and changes between compositions or stresses have to be within 50% of their size, with 80% going the right way.", "The polarisation by the tetragonal route, against spontaneous ones inferred from Y-doped HfO2 films: 12% off on 3 values (mark 20%). This met our marks.", "That polarisation, against √3 times the remanent one of (111) HfO2 films with Ce, Y or Zr: 2.1 times as large on 5 values (mark 20%); the changes are 46% off; 2 of 2 go the right way. This missed our marks. A remanent value counts only the part of a film that is polar and switches.", "The steepest slope of a uniform reversal's energy against its polarisation, on the route where it's least, against the coercive fields along c of (111) HfO2 films with Ce, Y or Zr: 7.7 times as large on 5 values (mark 50%). This missed our marks. Films switch by nuclei and moving walls.", "Barriers have no measured values. Other dopants weren't checked, nor the effects of vacancies or strain.", "VASP's r²SCAN+rVV10 differs by 4% on 22 barriers (of 74 meV per formula unit on average).", "In undoped crystals, on 24 barriers (of 106 meV per formula unit on average), the differences from the RPA are 5% for r²SCAN+rVV10, 7% for r²SCAN, 5% for PBEsol, 9% for LDA and 12% for HSE06.", "The free path is searched twice, the second time harder, and the lower sound one is kept. ", "Our DFT code warns that the Berry phases' mesh is coarse, but 2×2×4 k-points changed 15 polarisations by 0.3% at most.", "Another quasi-random arrangement of the dopants changed 48 uniform barriers by 11% on average, and 37 meV per formula unit at most."], "doubts": ["Some of these results are doubtful; see the notes after them."], "starting_state": {"r²SCAN+rVV10": {"a_b_c_A": [5.328, 5.085, 5.118], "angles_deg": [92.1, 92.1, 91.8], "volume_per_cation_site_A3": 34.6, "by_element": {"Ba": {"coordination": 7.0, "bond_A": 2.613, "bader_charge_e": 1.54}, "Hf": {"coordination": 6.4, "bond_A": 2.135, "bader_charge_e": 2.73}, "O": {"coordination": 3.2, "bond_A": 2.137, "bader_charge_e": -1.37}}, "mean_anion_shifts_from_fluorite_A": {"tetragonal_along_a": 0.372, "polar_along_c": 0.247, "antipolar_along_c": 0.261}, "mean_stress_in_the_plane_GPa": 8.5}, "gap_eV": {"r²SCAN+rVV10": 4.53, "HSE06": 5.62}}, "uniform_reversal": {"by the tetragonal structure": {"motion": "The threefold oxygens go back through their fluorite sites, and the same layers end polar.", "no_band_to_a_reversed_state": "In r²SCAN+rVV10 the reversed state relaxed to a structure nearer to the tetragonal phase. It ended 0.33 Å rms from the pure tetragonal phase, with 2 atoms over 0.7 Å from its sites, and 39% of the way to the polar phase."}, "with the layers changing roles": {"motion": "The spacer layers turn polar as the polar ones turn into spacers. Halfway is the Pbcn structure, or the tetragonal one where the antipolar shift vanishes.", "barrier_meV_per_formula_unit": {"r²SCAN+rVV10": 48.7, "r²SCAN": 29.6, "PBEsol": 47.2, "LDA": 80.6, "HSE06": 24.8}, "HSE06_along_the_band": {"about": "The r²SCAN+rVV10 top is image 8, where the start is 0. HSE06 was run on each inner image whose r²SCAN+rVV10 energy over the start is positive and exceeds 80% of HSE06's at that top, and its highest counts as its top. Its own path wasn't relaxed.", "energy_by_image_meV_per_formula_unit": {"2": 6.9, "3": 9.6, "4": 6.2, "5": -0.6, "6": -3.8, "7": 8.1, "8": 21.2, "9": 24.8, "10": 21.2, "11": 13.7}}, "polarisation_uC_per_cm2": {"r²SCAN+rVV10": 40.9, "r²SCAN": 36.2, "PBEsol": 41.2, "LDA": 45.1}, "steepest_slope_as_a_field_there_and_back_MV_per_cm": {"r²SCAN+rVV10": [9.5, 9.6], "r²SCAN": [9.3, 6.2], "PBEsol": [9.5, 10.3], "LDA": [14.9, 14.2]}, "reversed_state's_energy_meV_per_formula_unit": {"r²SCAN+rVV10": 12.9, "r²SCAN": 12.7, "PBEsol": 11.6, "LDA": 12.7}, "antipolar_shift_near_halfway_A": {"r²SCAN+rVV10": 0.36, "r²SCAN": 0.37, "PBEsol": 0.35, "LDA": 0.33}, "r²SCAN+rVV10": {"polarisation_normal_to_the_film_uC_per_cm2": 23.0, "anions'_mean_travel_against_the_cations_A": 0.467, "effective_charge_of_an_anion_over_that_travel_e": -1.92, "images": {"charge_switched_uC_per_cm2": [0.0, 6.3, 13.1, 20.0, 27.0, 34.1, 41.3, 47.0, 54.9, 60.8, 67.7, 74.9, 81.8], "energy_meV_per_formula_unit": [0.0, 5.9, 19.2, 30.6, 35.9, 37.3, 37.7, 43.9, 48.6, 45.4, 34.1, 19.6, 12.9], "largest_force_left_eV_per_A": 0.05}}, "top": {"r²SCAN+rVV10": {"a_b_c_A": [5.472, 5.057, 5.165], "angles_deg": [91.9, 89.9, 90.5], "volume_per_cation_site_A3": 35.71, "by_element": {"Ba": {"coordination": 6.4, "bond_A": 2.583, "bader_charge_e": 1.55}, "Hf": {"coordination": 5.7, "bond_A": 2.093, "bader_charge_e": 2.73}, "O": {"coordination": 2.9, "bond_A": 2.096, "bader_charge_e": -1.37}}, "mean_anion_shifts_from_fluorite_A": {"tetragonal_along_a": 0.465, "polar_along_c": -0.073, "antipolar_along_c": 0.31}, "mean_stress_in_the_plane_GPa": 3.8}, "gap_eV": {"r²SCAN+rVV10": 4.6, "HSE06": 5.71}}}, "across the cation planes": {"motion": "The threefold oxygens go on through a plane of cations, by the Pbcm structure. That moves charge the opposite way to the other two routes.", "barrier_meV_per_formula_unit": {"r²SCAN+rVV10": 176.1, "PBEsol": 171.6, "LDA": 173.9, "HSE06": 201.8}, "polarisation_uC_per_cm2": {"r²SCAN+rVV10": 73.2, "PBEsol": 73.3, "LDA": 71.1}, "steepest_slope_as_a_field_there_and_back_MV_per_cm": {"r²SCAN+rVV10": [18.6, 16.4], "PBEsol": [20.0, 17.1], "LDA": [20.8, 18.0]}, "reversed_state's_energy_meV_per_formula_unit": {"r²SCAN+rVV10": 1.2, "PBEsol": 0.0, "LDA": 1.9}, "r²SCAN+rVV10": {"polarisation_normal_to_the_film_uC_per_cm2": 41.2, "anions'_mean_travel_against_the_cations_A": 0.781, "effective_charge_of_an_anion_over_that_travel_e": -2.06, "images": {"charge_switched_uC_per_cm2": [0.0, 9.0, 21.3, 36.1, 53.3, 72.0, 91.7, 109.8, 125.3, 137.3, 146.4], "energy_meV_per_formula_unit": [0.0, 11.8, 54.9, 111.1, 157.2, 175.5, 153.9, 101.6, 47.2, 11.3, 1.2], "largest_force_left_eV_per_A": 0.04}}, "top": {"r²SCAN+rVV10": {"a_b_c_A": [5.354, 5.028, 5.075], "angles_deg": [93.3, 92.2, 92.2], "volume_per_cation_site_A3": 34.04, "by_element": {"Ba": {"coordination": 7.4, "bond_A": 2.634, "bader_charge_e": 1.53}, "Hf": {"coordination": 6.0, "bond_A": 2.125, "bader_charge_e": 2.71}, "O": {"coordination": 3.0, "bond_A": 2.117, "bader_charge_e": -1.36}}, "mean_anion_shifts_from_fluorite_A": {"tetragonal_along_a": 0.352, "polar_along_c": 0.626, "antipolar_along_c": 0.621}, "mean_stress_in_the_plane_GPa": 9.7}, "gap_eV": {"r²SCAN+rVV10": 4.04, "HSE06": 5.09}}}}, "easiest_uniform_route": {"r²SCAN+rVV10": "with the layers changing roles", "PBEsol": "with the layers changing roles", "LDA": "with the layers changing roles", "HSE06": "with the layers changing roles"}, "lowest_free_path_found": {"search": "PET-MAD relaxed 8 paths, towards 2 reversed states. The one that was kept, by its r²SCAN+rVV10 top, began as the route across the cation planes, taken by single rows of oxygen. It has 10 high summits in PET-MAD, of which r²SCAN+rVV10 refined 1.", "barrier_meV_per_formula_unit": {"r²SCAN+rVV10": 21.6, "r²SCAN": 16.6, "PBEsol": 9.8, "LDA": 15.7, "HSE06": 16.9}, "PET-MAD": {"deepest_well_on_the_way_under_both_polar_states_meV_per_formula_unit": 45}, "r²SCAN+rVV10": {"barrier_eV_per_cell": 0.69, "barrier_over_the_lowest_uniform_one": 0.44, "rows_of_oxygen_at_the_top": {"under a fifth of the way": 0, "on their way": 8, "over four fifths of the way": 0}}, "top": {"r²SCAN+rVV10": {"a_b_c_A": [5.317, 5.062, 5.181], "angles_deg": [91.7, 91.5, 92.2], "volume_per_cation_site_A3": 34.8, "by_element": {"Ba": {"coordination": 6.4, "bond_A": 2.593, "bader_charge_e": 1.55}, "Hf": {"coordination": 6.5, "bond_A": 2.133, "bader_charge_e": 2.72}, "O": {"coordination": 3.3, "bond_A": 2.134, "bader_charge_e": -1.36}}, "mean_anion_shifts_from_fluorite_A": {"tetragonal_along_a": 0.27, "polar_along_c": 0.694, "antipolar_along_c": 0.694}, "mean_stress_in_the_plane_GPa": 6.3}, "gap_eV": {"r²SCAN+rVV10": 4.68, "HSE06": 5.78}}}, "changes": {"from": "HfO2 with Ba on 3.12% of the cation sites and compensating vacancies on 1.56% of the O sites, as a (111) film at 0% biaxial strain", "the barrier to uniform reversal with the layers changing roles, in meV per formula unit": {"r²SCAN": -39.2, "PBEsol": -36.6, "HSE06": -36.2, "methods_agree_on_the_sign": "yes among these, but there is no value in LDA", "note": "The other case's record lists a doubt on this."}, "the barrier to uniform reversal across the cation planes, in meV per formula unit": {"r²SCAN+rVV10": 17.8, "PBEsol": 13.7, "LDA": 18.9, "HSE06": 18.8, "methods_agree_on_the_sign": "yes among these, but there is no value in r²SCAN"}, "the barrier on the lowest free path found, in meV per formula unit": {"r²SCAN+rVV10": -30.1, "r²SCAN": -33.9, "PBEsol": -37.3, "LDA": -34.9, "HSE06": -31.2, "methods_agree_on_the_sign": "yes"}, "the polarisation that reverses across the cation planes, in μC/cm²": {"r²SCAN+rVV10": 8.4, "PBEsol": 8.4, "LDA": 6.6, "methods_agree_on_the_sign": "yes among these, but there is no value in r²SCAN"}}, "r²SCAN+rVV10_structure_at_the_top_with_the_layers_changing_roles": {"cell_A": [[10.942, -0.226, -0.12], [0.121, 10.113, -0.12], [0.121, -0.226, 10.326]], "fractional_positions": {"Ba": "0.9837 0.9736 0.9951", "Hf": "0.0341 0.0073 0.5195; 0.9781 0.2516 0.2659; 0.9773 0.2626 0.7749; 0.0183 0.4994 0.0290; 0.0349 0.4922 0.5130; 0.9759 0.7569 0.2765; 0.0022 0.7282 0.7404; 0.2210 0.9966 0.2586; 0.2283 0.0042 0.7669; 0.2688 0.2489 0.0219; 0.2830 0.2542 0.5155; 0.2298 0.5041 0.2625; 0.2263 0.4914 0.7808; 0.2737 0.7561 0.0198; 0.2720 0.7617 0.5230; 0.5316 0.9983 0.0189; 0.5222 0.9934 0.5278; 0.4784 0.2438 0.2676; 0.4796 0.2589 0.7750; 0.5200 0.4936 0.0274; 0.5252 0.4965 0.5261; 0.4785 0.7507 0.2713; 0.4812 0.7445 0.7675; 0.7207 0.9994 0.2731; 0.7281 0.0073 0.7664; 0.7679 0.2646 0.0299; 0.7789 0.2538 0.5217; 0.7241 0.4996 0.2825; 0.7318 0.5038 0.7787; 0.7564 0.7411 0.0321; 0.7723 0.7614 0.5314", "O": "0.1723 0.1140 0.1110; 0.0717 0.1076 0.3530; 0.1886 0.1065 0.5951; 0.0824 0.1159 0.8269; 0.0883 0.3826 0.1718; 0.1746 0.3860 0.4183; 0.0896 0.3811 0.6663; 0.1514 0.3695 0.9180; 0.1770 0.6043 0.1022; 0.0746 0.6101 0.3581; 0.1623 0.6254 0.6295; 0.0745 0.6020 0.8658; 0.1009 0.8556 0.1747; 0.1684 0.8847 0.4189; 0.0975 0.8777 0.6590; 0.1769 0.8673 0.8993; 0.4253 0.1411 0.1022; 0.3262 0.1419 0.3530; 0.4325 0.1498 0.6099; 0.3302 0.1447 0.8606; 0.3422 0.3721 0.1679; 0.4223 0.3679 0.4185; 0.3405 0.3776 0.6679; 0.4021 0.3830 0.9152; 0.4182 0.6371 0.1150; 0.3219 0.6472 0.3618; 0.4187 0.6405 0.6080; 0.3306 0.6410 0.8581; 0.3466 0.8785 0.1630; 0.4156 0.8705 0.4175; 0.3542 0.8841 0.6614; 0.4287 0.8657 0.9168; 0.6720 0.1127 0.1155; 0.5691 0.1004 0.3601; 0.6789 0.1077 0.6033; 0.5754 0.1073 0.8552; 0.5928 0.3701 0.1650; 0.6669 0.3790 0.4249; 0.5885 0.3862 0.6751; 0.6533 0.3798 0.9147; 0.6656 0.6044 0.1230; 0.5697 0.6061 0.3647; 0.6736 0.6150 0.6208; 0.5864 0.6233 0.8796; 0.5926 0.8678 0.1596; 0.6638 0.8772 0.4196; 0.5998 0.8726 0.6684; 0.6972 0.8990 0.9289; 0.9124 0.1684 0.1084; 0.8240 0.1440 0.3564; 0.9285 0.1493 0.6074; 0.8270 0.1496 0.8620; 0.8416 0.3955 0.1680; 0.9156 0.3728 0.4191; 0.8364 0.3774 0.6710; 0.8985 0.3896 0.9163; 0.9203 0.6530 0.1054; 0.8187 0.6497 0.3638; 0.9211 0.6334 0.5972; 0.8347 0.6636 0.8611; 0.8336 0.8696 0.1753; 0.9157 0.8729 0.4331; 0.8526 0.8693 0.6937"}}, "notes_on_the_results": {"doubts": ["In r²SCAN, the reversed state of the route across the cation planes distorted past our own limits for counting it as that phase, or changed its variant. It ended 0.27 Å rms from the pure polar phase, with 3 atoms over 0.7 Å from its sites, and 31% of the way to the monoclinic phase.", "In PET-MAD the free path passes through a structure 45 meV per formula unit below both polar states. The barrier that is given counts from the start, and the climb out of that structure is larger."]}, "run_times": ["tighter r²SCAN+rVV10 relaxations of the phases in our DFT code, 7 runs (95 atoms): 55 to 185 s each on 8 vCPUs (AMD EPYC, Intel Xeon).", "one route's r²SCAN+rVV10 relaxations and elastic bands in our DFT code, with starts and steps from PET-MAD, 3 runs (95 atoms): 984 to 1,782 s each on 8 vCPUs (Intel Xeon).", "a search for paths with PET-MAD, and its r²SCAN+rVV10 saddles in our DFT code, 2 runs (95 atoms): 1,208 to 1,309 s each on 16 vCPUs (Intel Xeon).", "r²SCAN+rVV10 single points in our DFT code, with a search for lower electronic states and Bader charges (95 atoms): 2,235 s on 8 vCPUs (AMD EPYC).", "the phases, bands and saddle relaxed again in r²SCAN, in our DFT code, with steps from PET-MAD (95 atoms): 1,511 s on 8 vCPUs (Intel Xeon).", "tighter r²SCAN relaxations of the phases in our DFT code (95 atoms): 1,103 s on 8 vCPUs (Intel Xeon).", "r²SCAN single points in our DFT code, with a search for lower electronic states (95 atoms): 2,202 s on 8 vCPUs (Intel Xeon).", "the phases, bands and saddle relaxed again in PBEsol, in our DFT code, with steps from PET-MAD (95 atoms): 1,445 s on 8 vCPUs (Intel Xeon).", "tighter PBEsol relaxations of the phases in our DFT code (95 atoms): 520 s on 8 vCPUs (Intel Xeon).", "PBEsol single points in our DFT code, with a search for lower electronic states (95 atoms): 268 s on 8 vCPUs (Intel Xeon).", "the phases, bands and saddle relaxed again in LDA, in our DFT code, with steps from PET-MAD (95 atoms): 1,735 s on 8 vCPUs (Intel Xeon).", "tighter LDA relaxations of the phases in our DFT code (95 atoms): 285 s on 8 vCPUs (Intel Xeon).", "LDA single points in our DFT code, with a search for lower electronic states (95 atoms): 309 s on 8 vCPUs (Intel Xeon).", "HSE06 single points in our DFT code, with a search for lower electronic states, 2 runs (95 atoms): 81 to 89 s each on one H100.", "r²SCAN+rVV10 single points in our DFT code, with a search for lower electronic states and Berry phases (95 atoms): 4,454 s on 8 vCPUs (Intel Xeon).", "r²SCAN single points in our DFT code, with a search for lower electronic states and Berry phases (95 atoms): 676 s on 8 vCPUs (AMD EPYC).", "PBEsol single points in our DFT code, with a search for lower electronic states and Berry phases (95 atoms): 612 s on 8 vCPUs (Intel Xeon).", "LDA single points in our DFT code, with a search for lower electronic states and Berry phases (95 atoms): 1,024 s on 8 vCPUs (Intel Xeon)."]}